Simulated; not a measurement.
{"formula": "Tl2MoBr4Cl2", "space_group": "C2/m", "property": "orbital make-up of the electronic states", "method": {"name": "r²SCAN+U+rVV10 (U = 2.7 eV on Mo), with Löwdin's projections of the states", "program": "our DFT code", "known_error": "In our tests on eleven compounds of Cr to Ni, VASP's U, which acts on other orbitals than our DFT code's, gave the d states 1 to 9 points more of the valence edge, in one made the lowest empty state another band's, and moved the d states' centre up by up to 0.4 eV and the anion's p down by up to 0.6 in the five where those were compared, while another choice of orbitals often changes a share by 10 to 60% of itself."}, "notes": ["Our DFT code projects the states on free atoms' orbitals, made orthogonal by Löwdin's method, and our own script averages over energy, so counts and shares are approximate.", "A shell's centre is the mean energy of the middle 80% of its filled states, over all its element's atoms, and its marks are the means around their 10% and 90% points. Its count includes its share of the bonds, so a formally empty shell has one too.", "Energies are from the valence-band top, and states are counted down to −17 eV. A shell may have gaps between its marks, so its centre is a mean and needn't be a level. Weight in a distant band can pull a mark far out, and the centre too.", "The U lowers the filled states of the shell that it acts on and raises the empty ones, so these figures depend on its size.", "The shares of the highest filled and the lowest empty state are means over any states that are degenerate with them. Those within 0.3 eV can differ, since a flatter band nearby can outweigh that state.", "The rest of the states lies in shells that aren't named, such as most elements' outer s, or in no orbital, as between the atoms. Most metals' empty p shells aren't projected on, so their neighbours' counts and shares take in part of that weight.", "These states are calculated without spin–orbit coupling, which would split Br 4p and Tl 6p.", "The remaining notes are on the crystal's structure and ground state.", "r²SCAN+U+rVV10 can choose the wrong magnetic order, or give one to a crystal that really has none.", "With a U, an order of the d orbitals can distort a crystal far more than it really does."], "caution": "The crystal's structure or ground state is in some doubt; see the notes after the results.", "structure": {"cell": {"a": 10.046, "b": 10.905, "c": 6.884, "beta": 136.5}, "sites": [["Tl", "4h", 0, 0.2639, 0.5], ["Mo", "2a", 0, 0, 0], ["Br", "4g", 0, 0.2382, 0], ["Br", "4i", 0.2005, 0, 0.9039], ["Cl", "4i", 0.288, 0, 0.4916]], "relaxed_in": "r²SCAN+U+rVV10 (U = 2.7 eV on Mo)", "starting_structure": "a calculated one from the Alexandria database"}, "values": {"filled_shells": {"Tl 6s": {"electrons_per_atom": 2.0, "centre_eV": -3.43, "lower_mark_eV": -4.9, "upper_mark_eV": -0.7}, "Tl 6p": {"electrons_per_atom": 0.8, "centre_eV": null, "lower_mark_eV": null, "upper_mark_eV": -1.0}, "Mo 4d": {"electrons_per_atom": 4.5, "centre_eV": -3.36, "lower_mark_eV": null, "upper_mark_eV": -0.8}, "Br 4p": {"electrons_per_atom": 5.3, "centre_eV": -1.9, "lower_mark_eV": -3.9, "upper_mark_eV": -0.7}, "Cl 3p": {"electrons_per_atom": 5.4, "centre_eV": -2.6, "lower_mark_eV": -4.4, "upper_mark_eV": -1.0}}, "shares_within_0.3_eV_of_the_valence_band_top_percent": {"Br 4p": 51, "Mo 4d": 20, "Tl 6s": 15, "Cl 3p": 10, "Tl 6p": 2, "the rest": 1}, "shares_within_0.3_eV_of_the_conduction_band_bottom_percent": {"Mo 4d": 67, "Cl 3p": 14, "Br 4p": 13, "Tl 6p": 3, "Tl 6s": 1, "the rest": 2}, "shares_of_the_highest_filled_state_percent": {"Br 4p": 56, "Tl 6s": 21, "Mo 4d": 15, "Cl 3p": 7, "Tl 6p": 1, "the rest": 1}, "shares_of_the_lowest_empty_state_percent": {"Mo 4d": 72, "Cl 3p": 14, "Br 4p": 8, "Tl 6p": 4, "Tl 6s": 1, "the rest": 2}}, "ground_state": {"method": "r²SCAN+U+rVV10", "program": "our DFT code", "energy_above_hull_meV_per_atom": 18, "magnetic_order": "antiferromagnetic"}, "notes_on_the_results": {"notes": ["Part of Tl 6p lies far down, among the s bands, which pull its lower mark down to −14.6 eV, and can pull its centre too, which comes out at −4.70 eV, so neither is given as a value.", "Part of Mo 4d lies far down, among the s bands, which pull its lower mark down to −7.3 eV, so that isn't given as a value.", "The remaining notes are on the crystal's structure and ground state.", "The electrons with a U may settle in several states, and this is the lowest that a search found in this cell.", "The gap in r²SCAN+U+rVV10 may be too narrow, but a U on Mo or W can also open a gap in a crystal that is really a metal."]}, "run_times": {"this_property": ["Our DFT code, r²SCAN+U+rVV10 single point with density of states (18 atoms, 75 k-points, 320-point k-mesh for the density of states, spin-polarised): 2.7 min on 16 vCPUs (Intel Xeon)."]}}